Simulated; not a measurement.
{"formula": "Ba2SrPt", "space_group": "Cmcm", "property": "one free layer's structure and bands, and the energy to peel it off the crystal", "method": {"name": "r²SCAN+rVV10", "program": "dft", "known_error": "In our tests its exfoliation energies lay within the wide scatter of measurements for three crystals and 35% under the one measurement for a fourth, and of gapless layers only graphene has been compared, whose work function it put 0.3 eV too low."}, "notes": ["The layer's values leave out spin–orbit coupling.", "The layer was relaxed with about 14 Å of vacuum between its images, keeping its symmetry, and wasn't tested for distortions or unstable vibrations. Its cell is converged to about 0.3% by its stress, with any steps made between relaxations in fixed cells.", "The space group and the ground state are the bulk crystal's, as are the sizes of the errors in the later notes, though their warnings about the method hold for the layer too."], "caution": "Some of these results are doubtful; see the notes after them.", "structure": {"free_layer": {"layer_group_in_its_standard_setting": "pmmn", "cell": {"a": 4.339, "b": 10.742, "gamma": 90.0}, "columns": ["element", "x", "y", "height_Å"], "atoms": [["Ba", 0.75, 0.5746, -1.464], ["Ba", 0.75, 0.9254, -1.464], ["Ba", 0.25, 0.0746, 1.464], ["Ba", 0.25, 0.4254, 1.464], ["Sr", 0.25, 0.25, -2.187], ["Sr", 0.75, 0.75, 2.187], ["Pt", 0.75, 0.25, -0.129], ["Pt", 0.25, 0.75, 0.129]], "relaxed_in": "r²SCAN+rVV10"}, "bulk_crystal": {"cell": {"a": 4.342, "b": 14.563, "c": 10.49}, "sites": [["Ba", "8f", 0, 0.1484, 0.0722], ["Sr", "4c", 0, 0.407, 0.25], ["Pt", "4c", 0, 0.7616, 0.25]], "relaxed_in": "r²SCAN+rVV10", "starting_structure": "a calculated one from the Alexandria database"}}, "values": {"exfoliation_energy_meV_per_Å2": 45.3, "exfoliation_energy_meV_per_atom": 258, "layer_band_gap_eV": 0.0, "layer_states_at_fermi_level_per_eV_per_atom": 0.74, "layer_work_function_eV": 2.67, "layer_magnetic_order": "none", "layer_thickness_between_outermost_nuclei_Å": 4.37, "layer_strain_when_freed_percent": {"least": -0.1, "greatest": 2.4}, "layer_spacing_in_the_crystal_Å": 7.28, "shortest_contact_between_layers_Å": 4.53}, "ground_state": {"method": "r²SCAN+rVV10", "program": "dft", "energy_above_hull_meV_per_atom": 63, "magnetic_order": "none"}, "notes_on_the_results": {"notes": ["Those differ slightly, which adds to the error of any difference between the runs, and can by itself fail a check.", "The shortest contact between the crystal's layers is Ba–Sr, which may be partly a chemical bond, unlike those in the van der Waals crystals of our tests.", "The remaining notes are on the crystal's structure and ground state.", "The crystal lies 63 meV per atom above another structure of this formula, one from our own calculations in space group Immm."]}, "run_times": {"this_property": ["r²SCAN+rVV10 single point, 9 runs (8 atoms, 702 k-points): 19 to 74 s each on 16 vCPUs (Intel Xeon), summing to 7.4 min.", "r²SCAN+rVV10 single point, 2 runs (8 atoms, 78 k-points, cell with vacuum): 83 s to 2.9 min each on 4 vCPUs (Intel Xeon).", "r²SCAN+rVV10 single point, 2 runs (8 atoms, 78 k-points, spin-polarised, cell with vacuum): 36 s to 1.8 min each on 16 vCPUs.", "r²SCAN+rVV10 relaxation in a fixed cell, 5 runs (8 atoms, 78 k-points, cell with vacuum): from 48 s to 1.8 min (both of those: 3 steps) on 16 vCPUs (Intel Xeon), summing to 6.5 min.", "r²SCAN+rVV10 single point with band energies (8 atoms, 78 k-points, bands at 86 k-points, cell with vacuum): 24 s on 16 vCPUs (AMD EPYC).", "Together these used 4.7 vCPU-hours."]}}